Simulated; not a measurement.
{"formula": "SrCaGa3", "space_group": "Cmcm", "property": "Bader charges", "method": {"name": "r²SCAN, with Bader's analysis of the density", "program": "our DFT code", "known_error": "In our tests on over 100 crystals, our DFT code's and VASP's mean charges of an element differed by 0.01 e in the median, and by about 0.3 e at most, in perchlorates, where our DFT code's match a calculation with all the electrons."}, "notes": ["Sites are numbered by element in the order of the structure's list, and are given only where an element's atoms differ by 0.05 e or more.", "A Bader charge is not an oxidation state: in a salt it's usually smaller, and in an alloy it also counts how the atoms share the space.", "Our own script averages the atoms' charges, and gives any maximum of the density on a bond between two like atoms of a non-metal or metalloid to those atoms.", "Electrons between the atoms, as in an electride, count as an atom's unless the density has a maximum there."], "structure": {"cell": {"a": 4.669, "b": 25.992, "c": 4.288}, "sites": [["Sr", "4c", 0, 0.0722, 0.25], ["Ca", "4c", 0, 0.7962, 0.25], ["Ga", "4c", 0, 0.3795, 0.25], ["Ga", "4c", 0, 0.4761, 0.25], ["Ga", "4c", 0, 0.6717, 0.25]], "relaxed_in": "r²SCAN", "starting_structure": "a calculated one from the Alexandria database"}, "values": {"mean_charges_e": {"Sr": 1.37, "Ca": 1.37, "Ga": -0.91}, "charges_of_unlike_sites_e": {"Ga1": -0.8, "Ga2": -0.68, "Ga3": -1.26}, "mean_basin_volumes_Å3": {"Sr": 20.4, "Ca": 16.8, "Ga": 31.0}}, "ground_state": {"method": "r²SCAN", "program": "our DFT code", "energy_above_hull_meV_per_atom": 11, "magnetic_order": "none"}, "run_times": {"this_property": ["Our DFT code, r²SCAN single point with Bader charges (10 atoms, 336 k-points): 46 s on 4 vCPUs (AMD EPYC)."]}}